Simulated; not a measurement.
{"formula": "SbOF", "space_group": "Pnma", "property": "Bader charges", "method": {"name": "r²SCAN+rVV10, with Bader's analysis of the density", "program": "our DFT code", "known_error": "In our tests on over 100 crystals, our DFT code's and VASP's mean charges of an element differed by 0.01 e in the median, and by about 0.3 e at most, in perchlorates, where our DFT code's match a calculation with all the electrons."}, "notes": ["A Bader charge is not an oxidation state: in a salt it's usually smaller, and in an alloy it also counts how the atoms share the space.", "Our own script averages the atoms' charges, and gives any maximum of the density on a bond between two like atoms of a non-metal or metalloid to those atoms.", "The values leave out spin–orbit coupling.", "The remaining notes are on the crystal's structure and ground state.", "The gap in r²SCAN+rVV10 is typically 20 to 30% too narrow, by our tests."], "values": {"mean_charges_e": {"Sb": 2.06, "O": -1.29, "F": -0.77}, "mean_basin_volumes_Å3": {"Sb": 19.0, "O": 14.1, "F": 15.3}}, "structure": {"cell": {"a": 8.86, "b": 4.074, "c": 5.361}, "sites": [["Sb", "4c", 0.0718, 0.25, 0.2188], ["O", "4c", 0.4426, 0.25, 0.5891], ["F", "4c", 0.2666, 0.25, 0.0428]], "relaxed_in": "r²SCAN+rVV10", "starting_structure": "a measured one from the Crystallography Open Database"}, "ground_state": {"method": "r²SCAN+rVV10", "program": "our DFT code", "energy_above_hull_meV_per_atom": 0, "magnetic_order": "none"}, "run_times": {"this_property": ["Our DFT code, r²SCAN+rVV10 single point with Bader charges (12 atoms, 180 k-points): 22 s on 4 vCPUs (AMD EPYC)."]}}